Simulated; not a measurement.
{"material": "amorphous Si₃₇La₃₆Hf₂₇ oxide", "nominal_atomic_percent": {"Hf": 9.57, "La": 12.77, "O": 64.54, "Si": 13.12}, "how_its_cells_were_made": "The learned potential PET-MAD-S 1.6 cooled 6 melts of about 99 atoms (starting temperature 4100 to 4400 K) at 89 to 98 K/ps, with its pressure corrected to DFT's, to 45% of their starting temperature, and then to 300 K in a few ps. VASP, in r²SCAN+rVV10 without spin, then relaxed each glass's atoms and volume at 0 K. Springs kept the hot anions from pairing. So fast a quench leaves more disorder than a real glass has, and the composition may really crystallise or unmix.", "cell": "Number 2 of 6. One cell's values scatter about the glass's.", "atoms_in_the_cell": {"Hf": 9, "La": 14, "O": 65, "Si": 13}, "structure": {"method": "A learned potential's quench, last relaxed in r²SCAN+rVV10 by our DFT code.", "cubic_cell_side_angstrom": 11.341, "positions_angstrom": {"Hf": [[4.62, 11.3, 5.4], [2.82, 4.57, 8.76], [3.24, 8.07, 7.28], [1.1, 6.97, 10.41], [5.25, 10.67, 9.11], [1.92, 2.06, 4.06], [0.25, 9.36, 8.58], [7.41, 6.14, 3.86], [11.07, 10.48, 0.33]], "La": [[8.18, 8.0, 10.37], [10.81, 6.62, 2.17], [8.17, 9.5, 2.65], [9.55, 2.38, 2.03], [1.63, 1.42, 8.49], [3.23, 7.43, 2.77], [7.93, 9.59, 7.12], [2.0, 4.09, 0.88], [10.18, 1.43, 6.07], [8.46, 0.71, 10.23], [6.45, 4.13, 0.71], [6.02, 5.96, 7.82], [3.6, 0.44, 1.51], [6.7, 2.05, 7.06]], "O": [[5.23, 9.62, 4.5], [3.65, 6.19, 7.85], [4.63, 2.36, 0.23], [5.53, 6.99, 3.84], [5.27, 7.84, 6.45], [6.19, 1.5, 9.46], [3.27, 3.42, 4.62], [5.81, 11.0, 7.13], [5.28, 4.05, 6.39], [2.66, 3.48, 7.14], [9.74, 8.98, 8.57], [4.63, 3.6, 9.2], [1.39, 10.72, 1.71], [6.29, 1.04, 4.8], [9.95, 4.99, 4.69], [7.42, 8.24, 4.91], [3.77, 0.92, 9.44], [4.92, 10.47, 11.19], [0.05, 0.9, 3.48], [7.46, 7.54, 8.31], [4.13, 7.9, 0.16], [3.41, 0.6, 3.87], [7.66, 0.44, 2.53], [1.58, 0.99, 5.83], [0.97, 5.69, 5.62], [4.29, 9.08, 8.63], [0.76, 4.77, 3.08], [11.27, 2.94, 7.86], [2.15, 2.24, 2.08], [0.41, 11.07, 9.7], [10.08, 5.35, 7.31], [8.01, 2.51, 0.35], [8.61, 0.7, 7.73], [0.85, 7.53, 3.77], [9.15, 9.93, 0.18], [8.68, 3.33, 6.6], [1.83, 8.06, 8.88], [0.31, 10.68, 7.0], [4.2, 5.51, 1.28], [10.57, 9.81, 2.46], [2.98, 10.19, 6.38], [8.51, 10.89, 4.9], [8.73, 2.06, 4.28], [4.21, 9.47, 2.08], [10.48, 6.48, 10.79], [2.98, 7.41, 5.19], [2.03, 3.15, 10.05], [10.39, 1.0, 0.39], [6.59, 8.65, 0.95], [0.29, 8.75, 10.73], [0.37, 3.11, 5.02], [8.21, 5.51, 11.25], [7.12, 10.11, 9.44], [5.65, 5.99, 10.38], [0.8, 5.31, 8.94], [9.84, 4.13, 9.64], [8.65, 7.16, 2.73], [2.94, 5.84, 10.43], [4.28, 1.7, 6.45], [1.14, 10.1, 4.41], [10.54, 4.37, 0.89], [1.05, 8.22, 6.56], [7.29, 4.55, 2.79], [1.52, 6.7, 1.04], [7.77, 5.66, 5.82]], "Si": [[4.75, 2.15, 9.96], [10.87, 4.4, 8.4], [7.75, 0.78, 4.12], [0.44, 10.72, 3.07], [9.71, 5.02, 10.99], [5.07, 9.12, 0.74], [9.1, 4.8, 6.13], [4.32, 6.32, 11.19], [5.79, 8.2, 4.96], [3.91, 3.26, 6.1], [1.51, 10.69, 5.87], [0.25, 4.65, 4.61], [1.35, 7.25, 5.29]]}}, "density": {"method": "The volume that VASP's r²SCAN+rVV10 gave after the learned potential's quench.", "known_error": "It was 4% from the measured density (root mean square) in 45 oxide glasses and dense films.", "g_per_cm3": 5.64}, "thermal_conductivity": {"method": "Calculated by the harmonic theory of Allen and Feldman, in r²SCAN+rVV10 without spin, by our plane-wave PAW DFT code. That relaxed the cell's atoms again at its volume, to 0.003 eV/Å, and found its force constants by perturbation theory, at 500 eV and Γ. They were interpolated to 4×4×4 wavevectors, with the long-ranged forces of the Born charges. A mode's diffusivity sums its couplings to the others by the heat flux, and we gave that sum's delta function a Gaussian's standard deviation of 1.1 meV, which is four spacings of the lower half of the modes. The modes have Bose–Einstein statistics, and the structure is frozen at every temperature. Anharmonicity, the long free paths of sound waves, any electrons' heat and a film's interfaces are left out.", "known_error": "It usually reads low, and it failed its check on films. For about 55 bulk oxide glasses at room temperature, it gave a median 0.8 of the measured value, and 0.65 to 1.1 for eight in ten. About a quarter of those were measured as diffusivities, which we multiplied by our own heat capacities. For 19 oxide and nitride films the median was 0.8 too, but that range was 0.5 to 1.6, and it predicted the changes between one laboratory's films no better than assuming none. In–Zn and In–Ga–Zn oxides read 0.45 to 0.75, and no oxide of Hf or Zr could be checked. Other temperatures are nearly unchecked, and the cold values can be much lower still, as Si₃N₄'s was at 100 K.", "at_300_k_w_per_m_k": 0.622, "along_x_y_and_z_at_300_k_w_per_m_k": [0.613, 0.618, 0.635], "by_temperature_w_per_m_k": {"100 K": 0.347, "150 K": 0.455, "200 K": 0.531, "250 K": 0.584, "300 K": 0.622, "400 K": 0.671, "500 K": 0.7, "600 K": 0.718}}, "dielectric_response": {"method": "Perturbation theory in r²SCAN+rVV10 by our DFT code, on a shifted 2×2×2 mesh, with the ions' part from the harmonic modes at Γ. One soft mode can dominate that part in a cell.", "known_error": "These weren't themselves checked against measurements. In 356 oxide cells both constants were a median 2% above those of a method in VASP, whose static constant erred by about 25% against measured oxides. That one was 1.6 to 1.8 times too high for five of nine films with much La or Zr, and only 0.4 to 0.6 of the four highest measured constants, those of Nb₂O₅, SrTa₂O₆, LaLuO₃ and a bismuth borate.", "electronic_dielectric_constant": 3.46, "static_dielectric_constant": 13.7, "mean_born_charges_e": {"Hf": 4.75, "La": 4.07, "O": -2.18, "Si": 3.21}}, "run_times": ["r²SCAN+rVV10 relaxation, perturbation theory with a field and Allen–Feldman sums in our DFT code (101 atoms): 786 s on 16 vCPUs (AMD EPYC)."]}